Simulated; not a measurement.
{"formula": "ScZrAl2", "space_group": "Pmma", "property": "plasma frequency and Fermi velocity", "method": {"name": "r²SCAN", "program": "The DFT code and BoltzTraP2 26.3.1", "known_error": "In our tests on 28 metals, its plasma frequencies missed the measured ones by 13% in the median and were mostly too high, most of all in the magnets Fe and FeSn, at 1.7 and 2.6 times the measured."}, "notes": ["BoltzTraP2 interpolated the bands from 580 irreducible k-points. The sums over the Fermi surface are at 300 K, without spin–orbit coupling. The plasma frequency is Drude's, unscreened. All electrons are taken to have one mean free path λ, which isn't calculated. Correlations that make electrons heavier are left out.", "These are the figures of the magnetic order that is given, and can change much with that order."], "caution": "The crystal's structure or ground state is in some doubt; see the notes after the results.", "structure": {"cell": {"a": 6.328, "b": 3.015, "c": 8.111}, "sites": [["Sc", "2e", 0.25, 0, 0.0198], ["Zr", "2e", 0.25, 0, 0.4792], ["Al", "4j", 0.0351, 0.5, 0.7491]], "relaxed_in": "r²SCAN", "starting_structure": "a calculated one from the Alexandria database"}, "values": {"plasma_frequency_eV": 3.57, "rms_fermi_velocity_1e5_m_per_s": 3.94, "resistivity_times_mean_free_path_1e-16_ohm_m2": 16.7, "lowest_plasma_frequency_eV": 3.31, "highest_plasma_frequency_eV": 3.8, "resistivity_times_mean_free_path_along_best_axis_1e-16_ohm_m2": 15.2, "resistivity_times_mean_free_path_along_worst_axis_1e-16_ohm_m2": 18.0, "spin_polarisation_of_current_percent": -9}, "ground_state": {"method": "r²SCAN", "program": "dft", "energy_above_hull_meV_per_atom": 36, "magnetic_order": "ferromagnetic", "kind_of_order_is_decided_in_this_method": false}, "notes_on_the_results": {"notes": ["The plasma frequency is 3.80 eV along b, 3.57 along a and 3.31 along c, with a root mean square of 3.57.", "The resistivity times λ is 15.2 × 10⁻¹⁶ Ω m² along b, 17.2 along a and 18.0 along c, with a harmonic mean of 16.7.", "The mean plasma frequency is 2.40 eV for the majority spin and 2.63 eV for the minority spin, which add in squares. In these sums the two spins have 0.33 and 0.27 states per eV and atom, with root-mean-square velocities of 3.59 and 4.33 × 10⁵ m/s. With one relaxation time, the current's spin polarisation is 9%, in favour of the minority spin.", "The remaining notes are on the crystal's structure and ground state.", "The magnetic order is undecided, since the lowest states are too close to rank with confidence. DFT often gives a metal weak moments that the real one lacks, so this one's may not be real."]}, "run_times": {"this_property": ["r²SCAN single point with band energies, 5 runs (8 atoms, 576 k-points, spin-polarised): from 10 s to 26 s (both of those: bands at 320 k-points) on 16 vCPUs, summing to 85 s.", "BoltzTraP2, band interpolation and Boltzmann transport, 3 runs (8 atoms): from 6 s (11 bands, 240 irreducible k-points) to 7 s (11 bands, 580 irreducible k-points) on 4 vCPUs (Intel Xeon), summing to 20 s.", "Together these used 24 vCPU-minutes."]}}